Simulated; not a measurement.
{"formula": "Zr2Au", "space_group": "I4/mmm", "property": "pair of antisites", "of": {"defect": "Au and Zr on each other's sites", "charge": 0}, "method": {"name": "r²SCAN supercell, relaxed in a fixed cell", "program": "dft", "known_error": "It wasn't checked against measurement; in our tests larger cells changed it by up to 0.52 eV, and may change it by more where the two atoms aren't neighbours or leave their sites."}, "notes": ["Two nearby atoms of unlike elements, from among Au and Zr, were exchanged in a supercell of 48 atoms that repeats every 9.3 Å, and all atoms were relaxed in the fixed cell.", "The values leave out spin–orbit coupling."], "caution": "The crystal's structure or ground state is in some doubt; see the notes after the results.", "values": {"energy_to_exchange_two_nearby_atoms_eV": 2.11}, "structure": {"cell": {"a": 3.297, "c": 11.667}, "sites": [["Zr", "4e", 0, 0, 0.3402], ["Au", "2a", 0, 0, 0]], "relaxed_in": "r²SCAN", "starting_structure": "a measured one from the Crystallography Open Database"}, "ground_state": {"method": "r²SCAN", "program": "dft", "energy_above_hull_meV_per_atom": 0, "magnetic_order": "none"}, "notes_on_the_results": {"notes": ["The pair is Au–Zr (2.99 Å), whose exchange takes 2.11 eV.", "The mean distance to the atoms that were nearest to each site goes from 3.09 to 3.12 Å with Zr on Au's site (7 Zr and 5 Au, which end at 2.85 to 3.37 Å) and from 3.14 to 3.11 Å with Au on Zr's site (9 Zr and 3 Au, which end at 2.85 to 3.41 Å). Those atoms are each site's nearest before the swap, and needn't be so afterwards.", "The exchanged atoms' moments: Zr +0.7 μB, against +0.0 on its own site. Each is counted in a sphere whose size follows the atom's shortest bond, so part of a change can come from that. It has a moment of 1.89 μB.", "A learned potential (PET-OMat) gave DFT its first guess, and found no other low minimum by pushing the atoms around this pair, leaving aside any in which it goes back.", "The remaining notes are on the crystal's structure and ground state.", "Learned potentials relaxed some other structures of this formula and put them higher, and DFT didn't calculate them, so one may still be lower."]}, "run_times": {"this_property": ["The learned potential PET-OMat, relaxations of a supercell with an antisite pair (48 atoms, 1 defect position): 20 s on 16 vCPUs (AMD EPYC).", "r²SCAN relaxation in a fixed cell, 3 runs (48 atoms, 3×3×3 k-mesh): from 74 s (4 steps) to 4.9 min (spin-polarised, 6 steps) on 16 vCPUs (AMD EPYC), summing to 7.4 min.", "r²SCAN single point, 3 runs: from 17 s (3 atoms, 2,400 k-points) to 7.8 min (48 atoms, 150 k-points, spin-polarised) on 16 vCPUs (AMD EPYC), summing to 10 min.", "r²SCAN single point (3 atoms, 432 k-points): 6 s on 4 vCPUs (AMD EPYC).", "Together these used 4.9 vCPU-hours.", "Its runs, timed or not, include those on the perfect crystal."]}}